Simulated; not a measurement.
{"step": "CH3CO* → CH3C* + O*", "face": "RuAl(100)", "about": "Part of a network of reactions for the thermal atomic layer deposition of RuAl on itself. The slab was cut from the crystal at rev-vdW-DF2's lattice (a = 2.993 Å), and is 8.8 Å thick, with its lowest 57% of atoms held and Al outermost. In rev-vdW-DF2 it had the lowest surface energy of 8 endings of 5 low-index faces that aren't polar, each in its smallest cell, at chemical potentials midway between those of the film's equilibria with its two neighbouring solids. In rev-vdW-DF2's tests of this slab with Cl, CO and an adatom, a finer k-mesh than the energies' moved an energy of adsorption by up to 0.02 eV (0.9%), a wider cell (where the site was the same) by 0.02 eV (0.9%), and more held layers by 0.02 eV (1.2%), where the percentages are of those energies' mean size.", "method": "Plane-wave PAW DFT in our DFT code. rev-vdW-DF2 made the structures and vibrations, from starts that learned potentials proposed, and r²SCAN+rVV10, optB88-vdW and RPBE are single points on those structures. optB88-vdW is close kin to rev-vdW-DF2, so their agreement shows little, and RPBE has no dispersion, so it binds large fragments too weakly. A star marks what is adsorbed. Each fragment is alone in its cell on a clean face, where a film that grows is crowded and rough. Energies are electronic, with no zero-point energy unless they say so. The slab is Al48Ru36, with its lowest 48 atoms held, in a cell of 1.07 nm² by 25 Å, with a dipole correction. Its k-mesh is 2×2 shifted for structures and 3×3 for energies, which are extrapolated from a Gaussian smearing of 0.2 eV. Each energy had a search for lower electronic states. rev-vdW-DF2's also tested for a magnet, and the other methods have spin only where it found one. Wavenumbers are with the slab held still, so by the reduced mass the stretch of a bond to one of its atoms is too low, by up to about half where that atom is much the lighter. Reactants and products are each at their lowest found, and apart, from runs that aren't among those timed here. Atoms count as bonded within 1.22 times the sum of their covalent radii plus 0.1 Å, and hollows of different stacking aren't told apart.", "search": "The learned potential PET-MAD began 18 scans and 40 guesses with the bonds half made, and refined the lowest, which it also tried at 24 other places. Another learned potential climbed from 32 copies of the lowest tops. DFT tried 2 of the lowest paths, and a lower one may exist. Moves between sites and conformers are taken to be faster than the step. One calculator jumped between all these structures, which is the likely cause of any warning on its trajectory's energy.", "known_errors": ["Against 15 barriers of small molecules on Ru, Rh, Ir and NiAl, derived from measurements (three are those of functionals that match molecular beams, one of them RPBE), the mean absolute error was 0.41 eV (46% of the mean size) in rev-vdW-DF2, 0.50 (55%) in r²SCAN+rVV10, 0.35 (39%) in optB88-vdW and 0.16 (18%) in RPBE. On average rev-vdW-DF2 put the 7 from the gas 0.56 eV (77%) too low, the 5 splittings on the surface 0.29 eV (31%) too low and the 3 recombinations 0.28 eV (22%) too high. In rev-vdW-DF2, 29 differences between them of over 0.2 eV (0.87 on average) were 58% off, and 86% had the right sign. So rev-vdW-DF2 missed our pass mark (0.2 eV and 25%, with differences under 50% off and 85% right in sign). RPBE met it. Trends between faces are barely tested. No measured case had a halogen, a precursor or a large ligand, or was on Mo or a silicide.", "A random 162 steps were searched again on PET-MAD alone, about three times as hard and from another seed. In rev-vdW-DF2 its top was over 0.1 eV lower (about 14% of a typical barrier) in 24, and that much higher in 11. Only 10 of the lower ones were converged saddles that lead to the products, and those were at most 0.5 eV lower.", "As a test of the program alone, VASP made r²SCAN+rVV10 single points on the same structures for 1099 steps of smaller fragments without spin. Its barriers differed from our DFT code's by a mean 0.004 eV (0.6% of their mean size), and by at most 0.03."], "outcome": "The top is a saddle that was converged on DFT's forces, with a negative curvature along its mode. DFT relaxations from its two sides gave the structures before and after it. Those could stop at 0.05 eV/Å, so either may be a shelf and no true minimum.", "top_above_the_reactants_eV": {"rev-vdW-DF2": 0.67, "r²SCAN+rVV10": 0.79, "optB88-vdW": 0.56, "RPBE": 0.89, "range": "0.33 eV, 45% of their mean size (0.23 eV without RPBE)"}, "reaction_energy_eV": {"rev-vdW-DF2": 0.18, "r²SCAN+rVV10": 0.33, "optB88-vdW": 0.09, "RPBE": 0.4, "range": "0.31 eV, 124% of their mean size (0.24 eV without RPBE)", "signs": "agree"}, "rates": {"about": "By transition-state theory, at kT/h over the highest in free energy of the top and the two sides, with no tunnelling, diffusion or count of equivalent paths. Where two fragments meet, a constant is per site, and is to be multiplied by both coverages. The adsorbate's atoms vibrate harmonically on a rigid slab, with imaginary modes and those under 50 cm⁻¹ raised to that, which understates the entropy of what is loosely bound.", "°C": [200, 300, 400], "forward": {"rev-vdW-DF2_zero_point_change_to_the_top_eV": -0.06, "rev-vdW-DF2_prefactor_over_the_top_at_300_°C_per_s": "1.4e+12", "log10_rate_constant_per_s": {"rev-vdW-DF2": [5.6, 6.8, 7.6], "r²SCAN+rVV10": [4.4, 5.8, 6.7], "optB88-vdW": [6.8, 7.8, 8.5], "RPBE": [3.3, 4.9, 6.0], "range": [3.5, 2.9, 2.5], "range_without_RPBE": [2.4, 2.0, 1.8]}}, "backward": {"rev-vdW-DF2_zero_point_change_to_the_top_eV": 0.01, "rev-vdW-DF2_prefactor_over_the_top_at_300_°C_per_s": "4.5e+12", "log10_rate_constant_per_s": {"rev-vdW-DF2": [7.3, 8.2, 8.9], "r²SCAN+rVV10": [7.7, 8.5, 9.2], "optB88-vdW": [7.6, 8.5, 9.2], "RPBE": [7.4, 8.3, 9.0], "range": [0.4, 0.3, 0.3], "range_without_RPBE": [0.4, 0.3, 0.3]}}}, "in_rev-vdW-DF2": {"apart": {"CH3CO*": "C to 1 Al; O to 1 Al", "CH3C*": "C to 2 Al and 1 Ru", "O*": "O to 2 Al"}, "along_the_path": {"before": {"eV_against_the_top_on_the_structures_mesh": -0.37, "parting_C5–O6_Å": 1.55, "bonded": "C to 2 Al; O to 2 Al"}, "top": {"eV_against_the_top_on_the_structures_mesh": 0.0, "parting_C5–O6_Å": 2.32, "bonded": "C to 2 Al; O to 2 Al"}, "after": {"eV_against_the_top_on_the_structures_mesh": -0.35, "parting_C5–O6_Å": 3.52, "bonded": "C to 2 Al and 1 Ru; O to 2 Al"}}, "at_the_top": {"bonds_to_the_slab_Å": {"C5–Al(s)": [1.99, 1.99], "O6–Al(s)": [1.81, 1.81]}, "own_bonds_Å": {"C1–H2": 1.1, "C1–H3": 1.11, "C1–H4": 1.1, "C1–C5": 1.49}, "bader_charge_e": -2.62, "bader_charges_e": {"C1": 0.04, "H2": 0.0, "H3": 0.01, "H4": 0.0, "C5": -1.18, "O6": -1.49}, "work_function_eV": {"clean": 3.36, "with_it": 3.66}, "largest_move_of_a_slab_atom_Å": 0.19, "wavenumbers_cm-1": "160i 102 136 170 241 336 458 468 509 860 1016 1093 1309 1378 1437 2885 2933 2958", "structure_Å": "C1 0.00 0.00 2.98; H2 -0.10 -1.01 3.42; H3 -0.88 0.58 3.32; H4 0.89 0.49 3.42; C5 -0.01 0.01 1.49; O6 1.91 -1.27 1.19; Al(s) 0.55 1.35 0.13; Al(s) -1.04 -1.02 0.13; Al(s) 1.49 -2.67 0.12; Al(s) 3.04 -0.34 0.12"}}, "run_times": ["a search for a fragment's poses with the learned potential PET-MAD (90 atoms): 333 s on 16 vCPUs (AMD EPYC).", "a search for a step's saddles with the learned potential PET-MAD (90 atoms): 787 s on 16 vCPUs (AMD EPYC).", "rev-vdW-DF2 search for a saddle and its ends in our DFT code, with the learned potential PET-MAD choosing the steps, 2 runs (90 atoms): 441 to 500 s each on 16 vCPUs (AMD EPYC, Intel Xeon).", "rev-vdW-DF2 relaxation of a slab in our DFT code (84 atoms): 28 s on 16 vCPUs (AMD EPYC).", "rev-vdW-DF2 single point on a slab in our DFT code, with a search for lower electronic states, 3 runs (84 to 90 atoms): 19 to 264 s each on 16 vCPUs (AMD EPYC).", "r²SCAN+rVV10 single point on a slab in our DFT code, with a search for lower electronic states, 2 runs (84 to 90 atoms): 89 to 143 s each on 16 vCPUs (AMD EPYC).", "optB88-vdW single point on a slab in our DFT code, with a search for lower electronic states, 2 runs (84 to 90 atoms): 42 to 59 s each on 16 vCPUs (AMD EPYC).", "RPBE single point on a slab in our DFT code, with a search for lower electronic states, 2 runs (84 to 90 atoms): 21 to 51 s each on 16 vCPUs (AMD EPYC).", "searches for saddles and their ends with a learned potential, and not DFT (90 atoms): 22 s on one shared H100.", "rev-vdW-DF2 force constants of an adsorbate by finite differences in our DFT code (90 atoms): 1,355 s on 16 vCPUs (Intel Xeon)."]}